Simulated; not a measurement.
{"material": "amorphous Ta₀.₇Si₀.₃O₂.₃₅ on InGaAs₂", "family": "amorphous insulators on silicon, germanium and other cubic channels", "design": {"channel": "InGaAs2", "host": "Ta", "guest": "Si", "share": 0.3, "nitrogen": 0}, "what": "one cell of amorphous Ta₀.₇Si₀.₃O₂.₃₅", "formula": "Ta22O73Si9", "method": "Quenched from the melt with the learned potential PET-MAD, which also gave the vibrations, and relaxed with its cell in r²SCAN (our DFT code). The gap with vibrations is from one snapshot, so its difference from the gap at rest is noisy. A gap is at Γ. It passes over one filled level for every 20 anions, and up to as many empty ones that are spread over fewer than ten atoms. The optical permittivity is from r²SCAN in VASP.", "check_against_measurements": {"summary": "This method failed its check, against internal photoemission from one group on 12 channels and photoemission from seven groups on silicon. Between channels, a change in the insulator's conduction edge over the channel's valence edge was 0.68 eV off (root mean square), where 0.5 was allowed and predicting no change gives 0.70. A change of insulator was 0.69 eV off for electrons, against 0.64, and 0.87 for holes, against 0.92. Without silica, both were about twice as far off as predicting no change. Against internal photoemission, the conduction edges of insulators other than silica lay 0.5 eV too low on silicon, on average, and 0.5 eV too high on germanium. Barriers for holes were 0.7 eV too high on average, and Al₂O₃'s and HfO₂'s on silicon 0.9 to 2.3 eV too high. Nine of the alloy channels weren't compared, SiGe among them. The channel's gap, which the barrier for electrons subtracts, is unchecked, as are the density, the permittivity and the bonds.", "properties": {}}, "caveats": ["By our own rule, a cell is partly crystallised if its cations' strongest Bragg peak is over half a perfect crystal's. Glassy ones have 0.15 to 0.4 of it, and some lie between.", "The hybrid's gaps of these glasses can miss those of real films by about 2 eV either way. Silica's is 9.9 eV against a measured 8.9 (Afanas'ev and Stesmans, 2000)."], "quench_ps": 14.1, "partly_crystallised": false, "density_g_cm3": 5.551, "optical_permittivity_zz": 3.449, "gap_ev": {"r2scan": 4.06, "hse06": 5.158, "dielectric_dependent_pbe0": 6.308, "dielectric_dependent_pbe0_with_vibrations": 6.01}, "cations": {"Si": {"anions_around": 4.0, "median_bond_angstrom": 1.626}, "Ta": {"anions_around": 5.227, "median_bond_angstrom": 1.928}}, "largest_force_left_ev_angstrom": 0.03, "structure_from_learned_potential": {"lattice_angstrom": [[11.697, 0.0, 0.0], [0.0, 11.697, 0.0], [0.0, 0.0, 11.697]], "sites_fractional": [["O", 0.3954, 0.742, 0.5174], ["Si", 0.7287, 0.058, 0.2226], ["Ta", 0.4346, 0.9888, 0.6562], ["O", 0.2275, 0.7032, 0.6259], ["Si", 0.5934, 0.9172, 0.0512], ["O", 0.7983, 0.691, 0.812], ["O", 0.9161, 0.5272, 0.6343], ["Si", 0.2262, 0.8799, 0.0951], ["O", 0.2724, 0.9232, 0.5544], ["O", 0.0169, 0.5831, 0.4216], ["Ta", 0.1219, 0.0291, 0.5255], ["O", 0.3431, 0.1908, 0.8893], ["O", 0.1416, 0.0634, 0.877], ["O", 0.67, 0.5159, 0.7254], ["O", 0.8595, 0.0801, 0.2631], ["Ta", 0.3569, 0.6874, 0.7251], ["O", 0.0784, 0.2132, 0.2858], ["O", 0.0879, 0.2786, 0.8216], ["Ta", 0.932, 0.2073, 0.3469], ["O", 0.9969, 0.6408, 0.9338], ["O", 0.693, 0.1769, 0.1551], ["Ta", 0.9225, 0.2828, 0.8452], ["O", 0.9312, 0.4457, 0.8429], ["O", 0.5174, 0.2496, 0.4306], ["O", 0.6784, 0.1324, 0.6056], ["O", 0.649, 0.0429, 0.3373], ["O", 0.1511, 0.1277, 0.6404], ["O", 0.4105, 0.1246, 0.5729], ["O", 0.2177, 0.2513, 0.1138], ["O", 0.3384, 0.4304, 0.0126], ["Ta", 0.928, 0.5972, 0.7862], ["Ta", 0.5038, 0.1549, 0.9152], ["Ta", 0.9822, 0.7141, 0.0772], ["O", 0.5985, 0.6456, 0.2138], ["O", 0.4601, 0.5877, 0.6679], ["O", 0.5128, 0.0207, 0.0053], ["O", 0.1063, 0.8192, 0.0636], ["Ta", 0.0779, 0.6844, 0.3168], ["O", 0.5148, 0.3822, 0.6143], ["Ta", 0.4402, 0.7219, 0.2111], ["O", 0.7313, 0.4601, 0.5204], ["O", 0.2075, 0.0687, 0.3934], ["O", 0.8443, 0.6195, 0.1187], ["O", 0.199, 0.0021, 0.156], ["O", 0.877, 0.8274, 0.0157], ["Ta", 0.2151, 0.1878, 0.7868], ["Si", 0.4021, 0.5462, 0.97], ["O", 0.7651, 0.2355, 0.4037], ["O", 0.6941, 0.4196, 0.1948], ["Ta", 0.6419, 0.1579, 0.4515], ["Si", 0.4061, 0.4841, 0.357], ["O", 0.3669, 0.1845, 0.2478], ["Ta", 0.8021, 0.8413, 0.8735], ["O", 0.7266, 0.4012, 0.9784], ["O", 0.509, 0.8006, 0.3445], ["Ta", 0.7338, 0.1189, 0.7612], ["O", 0.8889, 0.311, 0.2148], ["O", 0.7673, 0.3013, 0.7772], ["Ta", 0.3665, 0.312, 0.124], ["O", 0.4173, 0.409, 0.2405], ["O", 0.3327, 0.4005, 0.4475], ["O", 0.5287, 0.0598, 0.7647], ["O", 0.8079, 0.579, 0.3604], ["O", 0.8915, 0.2484, 0.9947], ["Ta", 0.4022, 0.2957, 0.5533], ["Ta", 0.8868, 0.4902, 0.4815], ["O", 0.3067, 0.0184, 0.7635], ["O", 0.0272, 0.6978, 0.7102], ["Si", 0.2249, 0.9549, 0.8592], ["O", 0.525, 0.51, 0.9155], ["O", 0.8956, 0.1367, 0.7697], ["Ta", 0.5953, 0.533, 0.5719], ["Si", 0.2646, 0.7882, 0.5195], ["O", 0.9476, 0.8796, 0.8041], ["Si", 0.0493, 0.8341, 0.7248], ["Ta", 0.2167, 0.1359, 0.2398], ["Ta", 0.6374, 0.4142, 0.8445], ["O", 0.51, 0.8348, 0.1182], ["O", 0.4215, 0.8303, 0.7369], ["O", 0.1859, 0.7714, 0.4075], ["O", 0.5409, 0.2916, 0.8213], ["Ta", 0.7749, 0.3038, 0.1069], ["O", 0.2979, 0.2885, 0.6784], ["O", 0.7485, 0.96, 0.7713], ["Ta", 0.7334, 0.5708, 0.2215], ["O", 0.3318, 0.6174, 0.8693], ["O", 0.9884, 0.0993, 0.4634], ["O", 0.5248, 0.5067, 0.4246], ["O", 0.0523, 0.8982, 0.6012], ["Si", 0.5218, 0.7892, 0.4796], ["O", 0.6985, 0.9582, 0.1346], ["O", 0.4948, 0.2505, 0.0494], ["O", 0.9455, 0.3481, 0.4461], ["O", 0.1686, 0.8461, 0.7957], ["O", 0.2959, 0.8024, 0.1845], ["O", 0.6758, 0.1412, 0.9088], ["O", 0.612, 0.6936, 0.5291], ["O", 0.0923, 0.6147, 0.1749], ["O", 0.2878, 0.9092, 0.9732], ["O", 0.6563, 0.8525, 0.9463], ["O", 0.3601, 0.6071, 0.314], ["O", 0.9694, 0.7762, 0.257], ["O", 0.5336, 0.9128, 0.5462], ["O", 0.4155, 0.6272, 0.0791]]}, "structure_after_r2scan": {"lattice_angstrom": [[11.762, 0.035, -0.178], [0.035, 11.777, 0.142], [-0.178, 0.142, 11.669]], "sites_fractional": [["O", 0.3946, 0.7411, 0.5207], ["Si", 0.7287, 0.0625, 0.224], ["Ta", 0.4354, 0.9881, 0.6577], ["O", 0.2298, 0.7037, 0.6294], ["Si", 0.5992, 0.9146, 0.0527], ["O", 0.797, 0.694, 0.8077], ["O", 0.9145, 0.5331, 0.6327], ["Si", 0.2239, 0.8822, 0.0943], ["O", 0.2729, 0.9212, 0.5556], ["O", 0.0196, 0.577, 0.4223], ["Ta", 0.1218, 0.0242, 0.5234], ["O", 0.3416, 0.1885, 0.8845], ["O", 0.1423, 0.0627, 0.8678], ["O", 0.6731, 0.5151, 0.7261], ["O", 0.8593, 0.0848, 0.2668], ["Ta", 0.3648, 0.6848, 0.7237], ["O", 0.0756, 0.2144, 0.2866], ["O", 0.0869, 0.2786, 0.8142], ["Ta", 0.9314, 0.2101, 0.3516], ["O", 0.9938, 0.6389, 0.9367], ["O", 0.6952, 0.1813, 0.1522], ["Ta", 0.9231, 0.2852, 0.8469], ["O", 0.9317, 0.4467, 0.8402], ["O", 0.5186, 0.2519, 0.4308], ["O", 0.6798, 0.1332, 0.6069], ["O", 0.6493, 0.048, 0.3367], ["O", 0.1541, 0.125, 0.6342], ["O", 0.41, 0.1226, 0.569], ["O", 0.2146, 0.2511, 0.1078], ["O", 0.3418, 0.4305, 0.0116], ["Ta", 0.9253, 0.5999, 0.7862], ["Ta", 0.5023, 0.1545, 0.9167], ["Ta", 0.9829, 0.7127, 0.0778], ["O", 0.5974, 0.6441, 0.2213], ["O", 0.4644, 0.583, 0.6683], ["O", 0.5166, 0.0165, 0.0026], ["O", 0.1069, 0.8169, 0.0653], ["Ta", 0.0818, 0.678, 0.3186], ["O", 0.5177, 0.38, 0.6144], ["Ta", 0.4414, 0.7225, 0.2106], ["O", 0.7322, 0.462, 0.5204], ["O", 0.1978, 0.0574, 0.3866], ["O", 0.8401, 0.6275, 0.1154], ["O", 0.1953, 0.0039, 0.1507], ["O", 0.8842, 0.8339, 0.014], ["Ta", 0.2125, 0.1884, 0.7805], ["Si", 0.4053, 0.5466, 0.9717], ["O", 0.7654, 0.2372, 0.4033], ["O", 0.6953, 0.4227, 0.187], ["Ta", 0.6432, 0.1602, 0.4509], ["Si", 0.4047, 0.4831, 0.3538], ["O", 0.3551, 0.1874, 0.2574], ["Ta", 0.8035, 0.8418, 0.8731], ["O", 0.7317, 0.406, 0.9755], ["O", 0.5041, 0.7998, 0.3467], ["Ta", 0.7315, 0.1254, 0.7664], ["O", 0.8899, 0.3184, 0.2186], ["O", 0.7649, 0.3021, 0.7801], ["Ta", 0.3629, 0.31, 0.1252], ["O", 0.4166, 0.4081, 0.2395], ["O", 0.333, 0.4009, 0.4448], ["O", 0.5277, 0.0636, 0.7651], ["O", 0.8113, 0.5742, 0.3559], ["O", 0.8959, 0.2533, 0.9983], ["Ta", 0.4044, 0.2946, 0.552], ["Ta", 0.888, 0.4883, 0.4827], ["O", 0.3097, 0.0142, 0.7624], ["O", 0.0278, 0.6963, 0.7127], ["Si", 0.2252, 0.9544, 0.8551], ["O", 0.5276, 0.5119, 0.9193], ["O", 0.8928, 0.1388, 0.7782], ["Ta", 0.5963, 0.5312, 0.5702], ["Si", 0.2644, 0.7879, 0.5215], ["O", 0.9435, 0.8777, 0.7955], ["Si", 0.0468, 0.8322, 0.7231], ["Ta", 0.2086, 0.1356, 0.2365], ["Ta", 0.6348, 0.4166, 0.8459], ["O", 0.5163, 0.8323, 0.1194], ["O", 0.4275, 0.8268, 0.7382], ["O", 0.1854, 0.7706, 0.4086], ["O", 0.5375, 0.2945, 0.8268], ["Ta", 0.779, 0.3067, 0.1066], ["O", 0.299, 0.2855, 0.6721], ["O", 0.7453, 0.9665, 0.7806], ["Ta", 0.7331, 0.5718, 0.2169], ["O", 0.3347, 0.6167, 0.8679], ["O", 0.9872, 0.0996, 0.4656], ["O", 0.523, 0.5066, 0.4237], ["O", 0.0513, 0.894, 0.5966], ["Si", 0.5192, 0.789, 0.4829], ["O", 0.7006, 0.9614, 0.1385], ["O", 0.4853, 0.2401, 0.0552], ["O", 0.9463, 0.3456, 0.453], ["O", 0.1657, 0.8474, 0.7952], ["O", 0.2999, 0.8064, 0.1842], ["O", 0.6734, 0.145, 0.913], ["O", 0.6108, 0.6923, 0.5311], ["O", 0.0917, 0.6115, 0.1757], ["O", 0.2856, 0.91, 0.9738], ["O", 0.6621, 0.8481, 0.9524], ["O", 0.3569, 0.6062, 0.3105], ["O", 0.9715, 0.7692, 0.257], ["O", 0.5309, 0.9109, 0.5482], ["O", 0.4169, 0.6277, 0.0793]]}, "run_times": ["r²SCAN and HSE06 on the channel's crystal in our DFT code (8 atoms): 279 s on 16 vCPUs (AMD EPYC).", "melt, quench and vibrations of the glass with PET-MAD, 6 runs (104 atoms): 1,249 to 1,874 s each on 4 vCPUs (AMD EPYC, Intel Xeon).", "r²SCAN relaxation of the glass in our DFT code, 6 runs (104 atoms): 142 to 403 s each on 16 vCPUs (AMD EPYC, Intel Xeon).", "levels of the glass in our DFT code, once with HSE06 and twice with dielectric-dependent PBE0, 6 runs (104 atoms): 232 to 567 s each on 16 vCPUs (AMD EPYC, Intel Xeon).", "melt and quench of the insulator on the channel with PET-MAD, 10 runs (244 atoms): 853 to 1,326 s each on 16 vCPUs (AMD EPYC, Intel Xeon).", "r²SCAN relaxation of the stack in our DFT code, 10 runs (244 atoms): 240 to 508 s each on 16 vCPUs (AMD EPYC, Intel Xeon)."]}